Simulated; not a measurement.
{"formula": "Ba2MgFeO6", "space_group": "Fm-3m", "property": "magnetic moments under pressure", "method": {"name": "r²SCAN+U (U = 2.5 eV on Fe), from cells of slightly less and more volume with the shape and atoms relaxed, at 0 K", "program": "dft", "known_error": "In our tests of r²SCAN on three strongly magnetic metals, the net moment's fall with pressure was within 12% of the measured one in two of them, but three times too small in YFe₂, and in 29 crystals whose d ln m/d ln V was 1 or more, another meta-GGA found no magnetic order in half, and typically differed by a factor of two in the rest."}, "notes": ["The remaining notes are on the crystal's structure and ground state.", "r²SCAN+U can choose the wrong magnetic order, or give one to a crystal that really has none."], "caution": "The crystal's structure or ground state is in some doubt; see the notes after the results.", "values": {"log_moment_slope_with_log_volume": 0.37, "hydrostatic_bulk_modulus_GPa": 125}, "structure": {"cell": {"a": 7.975}, "sites": [["Ba", "8c", 0.25, 0.25, 0.25], ["Mg", "4a", 0, 0, 0], ["Fe", "4b", 0.5, 0.5, 0.5], ["O", "24e", 0.2655, 0, 0]], "relaxed_in": "r²SCAN+U (U = 2.5 eV on Fe)", "starting_structure": "a calculated one from the Alexandria database"}, "ground_state": {"method": "r²SCAN+U", "program": "dft", "energy_above_hull_meV_per_atom": 100, "magnetic_order": "ferromagnetic"}, "notes_on_the_results": {"notes": ["With 2% less and more volume (steps of 0.02 in ln V), and the shape and atoms relaxed, in the same magnetic order, the pressure changes by +2.61 and −2.39 GPa, which is a bulk modulus of 125 GPa.", "The integral of the spin density's size, which is 0.44 μB per atom, changes by −0.73% when squeezed and by +0.74% when stretched, so d ln m/d ln V is 0.37. The net moment doesn't change.", "The remaining notes are on the crystal's structure and ground state.", "The Fe ions lie on a symmetry axis and, by a rough count from the net moment, may have their d level partly filled. Uniform strains that split it led to no clearly lower state, but no run started from a Jahn–Teller distortion that alternates from ion to ion. So r²SCAN+U could have missed a gap that needs such a distortion, or an order of the orbitals or charges.", "The crystal comes out as a metal with its U, which suits insulators: a U favours moments, and an order of charges or orbitals that would open a gap can be missed."]}, "run_times": {"this_property": ["r²SCAN+U relaxation in a fixed cell, 3 runs (10 atoms, 9×9×9 k-mesh, spin-polarised): from 17 s (1 step) to 18 s (3 steps) on 16 vCPUs (AMD EPYC), summing to 52 s."]}}